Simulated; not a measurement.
{"formula": "BaZrS3", "space_group": "Pnma", "property": "relaxed structure and ground state", "method": {"name": "r²SCAN+rVV10", "program": "dft", "in_general": "The crystal is relaxed with density functional theory in a plane-wave PAW code, using r²SCAN+rVV10, with spin. That is r²SCAN, a meta-GGA functional, with the nonlocal rVV10 term for dispersion forces. DFT starts from a learned potential's guess (PET-MAD or PET-OMat) where that lies near the starting structure, and from the starting structure too where the guess goes far. A few collinear magnetic orders are tried wherever a moment survives, and the relaxation keeps the starting symmetry unless such an order lowers it. All this is at 0 K, for perfectly ordered crystals, without zero-point energy, spin–orbit coupling or a Hubbard U."}, "values": {"volume_Å3_per_atom": 24.86, "density_g_per_cm3": 4.34, "formation_energy_eV_per_atom": -2.162, "cohesive_energy_eV_per_atom": 5.65, "band_gap_eV": 1.33, "least_direct_gap_eV": 1.33, "magnetic_order": "none"}, "structure": {"cell": {"a": 7.098, "b": 9.993, "c": 7.011}, "sites": [["Ba", "4c", 0.0467, 0.25, 0.4902], ["Zr", "4a", 0, 0, 0], ["S", "4c", 0.4951, 0.25, 0.5633], ["S", "8d", 0.2105, 0.533, 0.7105]], "relaxed_in": "r²SCAN+rVV10", "starting_structure": "a calculated one from the Materials Project", "before_relaxation": {"space_group": "Pnma", "cell": {"a": 7.134, "b": 10.042, "c": 7.064}, "sites": [["Ba", "4c", 0.043, 0.25, 0.4912], ["Zr", "4a", 0, 0, 0], ["S", "4c", 0.4942, 0.25, 0.5609], ["S", "8d", 0.2133, 0.5318, 0.7134]]}}, "notes_on_the_results": {"notes": ["Relaxed BaZrS₃: space group Pnma, 20 atoms in the primitive cell, 24.86 Å³ per atom, 4.34 g/cm³", "Neighbours: Ba has 10 S (8 at 3.15 to 3.43 and 2 at 3.90 to 3.95 Å) [2 more S at 4.25 Å]. Zr has 6 S (4 at 2.54 and 2 at 2.55 Å) [ZrS₆ octahedron]. S1 has 2 Zr at 2.54 Å (160° apart) and 4 Ba (2 at 3.15 to 3.22 and 2 at 3.90 to 3.95 Å). S2 has 2 Zr at 2.54 and 2.55 Å (157° apart) and 3 Ba (1 at 3.16, 1 at 3.39 and 1 at 3.43 Å).", "Formation energy: −2.162 eV per atom, from bcc Ba (space group Im-3m), ω-Zr (space group P6/mmm, lower in r²SCAN+rVV10 than its usual form) and orthorhombic S₈ (space group Fddd).", "Magnetism: no moments survive from a start with parallel spins.", "Band gap (r²SCAN+rVV10): 1.33 eV, direct, at Γ."]}, "run_times": {"this_calculation": ["r²SCAN+rVV10 single point (20 atoms, 24 k-points, spin-polarised): 24 s on 4 vCPUs (AMD EPYC).", "r²SCAN+rVV10 single point (20 atoms, 90 k-points): 11 s on 16 vCPUs (AMD EPYC).", "r²SCAN+rVV10 relaxation (20 atoms, 24 k-points, 5 steps): 11 s on 16 vCPUs (AMD EPYC).", "r²SCAN+rVV10 single point with band energies, 3 runs (20 atoms, 24 k-points): from 6 s (bands at 10 k-points) to 14 s (bands at 57 k-points) on 16 vCPUs (AMD EPYC), summing to 29 s.", "Together these used 15 vCPU-minutes."]}}